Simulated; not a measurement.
{"formula": "K4OBr2", "space_group": "I4/mmm", "property": "Bader charges", "method": {"name": "r²SCAN+rVV10, with Bader's analysis of the density", "program": "our DFT code", "known_error": "In our tests on over 100 crystals, our DFT code's and VASP's mean charges of an element differed by 0.01 e in the median, and by about 0.3 e at most, in perchlorates, where our DFT code's match a calculation with all the electrons."}, "notes": ["A Bader charge is not an oxidation state: in a salt it's usually smaller, and in an alloy it also counts how the atoms share the space.", "Our own script averages the atoms' charges, and gives any maximum of the density on a bond between two like atoms of a non-metal or metalloid to those atoms.", "The remaining notes are on the crystal's structure and ground state.", "The gap in r²SCAN+rVV10 is typically 20 to 30% too narrow, by our tests."], "structure": {"cell": {"a": 5.092, "c": 16.386}, "sites": [["K", "4c", 0, 0.5, 0], ["K", "4e", 0, 0, 0.1551], ["O", "2a", 0, 0, 0], ["Br", "4e", 0, 0, 0.356]], "relaxed_in": "r²SCAN+rVV10", "starting_structure": "a measured one from the Crystallography Open Database"}, "values": {"mean_charges_e": {"K": 0.8, "O": -1.51, "Br": -0.85}, "mean_basin_volumes_Å3": {"K": 22.1, "O": 19.6, "Br": 49.5}}, "ground_state": {"method": "r²SCAN+rVV10", "program": "our DFT code", "energy_above_hull_meV_per_atom": 2, "magnetic_order": "none"}, "notes_on_the_results": {"notes": ["The basins leave out 3% of the cell, where the density is under 0.001 electrons per bohr³."]}, "run_times": {"this_property": ["Our DFT code, r²SCAN+rVV10 single point with Bader charges (7 atoms, 200 k-points): 14 s on 4 vCPUs (AMD EPYC)."]}}